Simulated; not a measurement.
{"material": "Ge/Si₀.₅₉₃₇₅Ge₀.₃₄₃₇₅Sn₀.₀₆₂₅ on Si(110)", "family": "junctions of silicon, germanium and tin", "design": {"substrate": "Si", "face": "110", "first": "Ge", "second": "Si0.59375Ge0.34375Sn0.0625"}, "junction": "Ge/Si₀.₅₉₃₇₅Ge₀.₃₄₃₇₅Sn₀.₀₆₂₅ on Si(110)", "substrate": "Si", "face": "110", "method": "VASP. Each layer is strained to the substrate's lattice and relaxed in r²SCAN+rVV10. Its band edges are HSE06's, plus the shift that spin–orbit coupling gives the valence edge in r²SCAN. A superlattice of the two, relaxed in r²SCAN, lines them up. An alloy's conduction edge is the centre of its lowest unfolded valley. Its valence edge comes from the centre of its cell's three top levels, split again by the standard three-band formula, with its parents' calculated splitting under this strain and the cell's own strength of spin–orbit coupling.", "check_against_measurements": {"summary": "Against 19 measured junctions on (001), the barrier for holes missed by 0.10 eV on average, which passed narrowly. Most were measured by only one laboratory each, 17 have pure silicon as one side, and only three differ in tin, by up to 10%. The four barriers for electrons all join silicon to alloys with at most 35% germanium, so those in germanium-rich or tin alloys are unchecked, as are junctions of germanium with its tin alloys, the (110) face and the gaps.", "properties": {"barrier for holes": {"bar": "met", "least_change_taken_as_resolved": "0.2 eV"}, "barrier for electrons": {"bar": "missed, with only four measured junctions against the six needed, though those were 0.05 eV off on average", "least_change_taken_as_resolved": "0.2 eV"}}}, "limits": "The atoms are at rest and the interfaces abrupt. Each layer is taken as coherent and uniform, whether or not it could be grown so. This method's gaps are mostly too small, by up to about 0.3 eV in cubic III–V compounds, 0.5 in cubic II–VI ones and 0.9 in ZnO, so it can close a narrow gap that is really open. Against the centre of the top levels in cells of 256 atoms, in r²SCAN without spin–orbit coupling, an alloy's valence edge was mostly within 0.04 eV, but up to 0.12 too low in alloys of very unlike anions, whose highest, partly localised level lay up to 0.18 above it. The small cell also mixes the valleys, so the conduction edge can lie 0.3 eV above the cell's lowest level, and is then uncertain by about 0.1.", "definition": "A barrier is the step in energy that a carrier meets in passing from the first layer into the second, as the mean of the superlattice's two interfaces. For electrons it is the second layer's conduction edge less the first's, and for holes the first layer's valence edge less the second's.", "barriers_eV": {"HSE06": {"electrons": -0.199, "holes": 0.48}, "HSE06 with spin–orbit coupling": {"electrons": -0.199, "holes": 0.503}}, "alignment_as_calculated": "of type III (a broken gap), with electrons in the second layer and holes in the first, whose edges overlap by 0.03 eV (within the method's error of touching), though its smaller barrier is near enough to zero for the method's error to change the type", "first_layer": {"material": "Ge", "cell": "four atoms", "unstrained_a_by_Vegards_law_A": 5.65, "mean_strain_in_plane_percent": -3.86, "strain_along_growth_axis_percent": 2.18, "mean_tensile_stress_in_plane_GPa": -7.5, "mean_bond_lengths_A": {"Ge–Ge": 2.403}, "band_gap_eV": {"HSE06": 0.235, "HSE06 with spin–orbit coupling": 0.173}, "HSE06_valleys_above_conduction_edge_eV": {"X": [0.79, 0.79, -0.0], "Δ": [0.6, 0.6, 0.05], "L": [0.93, 0.93, 0.12, 0.12], "Γ": [0.78]}, "r2SCAN_splitting_of_top_two_valence_bands_eV": 0.193, "structure_before_relaxing": {"cell_A": [[3.841, 0.0, 0.0], [0.0, 5.432, 0.0], [0.0, 0.0, 4.091]], "symbols": ["Ge", "Ge", "Ge", "Ge"], "positions_A": [[0.0, 0.0, 1.023], [0.0, 1.358, 3.068], [1.92, 2.716, 3.068], [1.92, 4.074, 1.023]]}, "structure_after_relaxing": {"cell_A": [[3.841, 0.0, 0.0], [0.0, 5.432, 0.0], [0.0, 0.0, 4.082]], "symbols": ["Ge", "Ge", "Ge", "Ge"], "positions_A": [[0.0, 0.025, 1.021], [-0.0, 1.333, 3.062], [1.92, 2.741, 3.062], [1.92, 4.049, 1.021]]}}, "second_layer": {"material": "Si0.59375Ge0.34375Sn0.0625", "cell": "one special quasirandom structure of 32 atoms", "unstrained_a_by_Vegards_law_A": 5.576, "mean_strain_in_plane_percent": -2.58, "strain_along_growth_axis_percent": 1.18, "mean_tensile_stress_in_plane_GPa": -5.0, "mean_bond_lengths_A": {"Ge–Ge": 2.418, "Ge–Sn": 2.548, "Si–Ge": 2.374, "Si–Si": 2.336, "Si–Sn": 2.509}, "band_gap_eV": {"HSE06": 0.515, "HSE06 with spin–orbit coupling": 0.477}, "HSE06_valleys_above_conduction_edge_eV": {"X": [0.49, 0.45, 0.0], "Δ": [0.38, 0.37, 0.03], "L": [1.21, 1.21, 0.71, 0.72], "Γ": [1.89]}, "splitting_of_top_two_valence_bands_from_its_parents_under_this_strain_eV": 0.113, "small_cells_own_highest_level_above_the_valence_edge_eV": -0.015, "structure_before_relaxing": {"cell_A": [[7.682, 0.0, 0.0], [0.0, 10.864, 0.0], [0.0, 0.0, 8.01]], "symbols": ["Si", "Si", "Ge", "Ge", "Ge", "Si", "Si", "Si", "Sn", "Si", "Ge", "Sn", "Ge", "Si", "Ge", "Si", "Si", "Ge", "Si", "Si", "Si", "Si", "Si", "Si", "Si", "Ge", "Ge", "Si", "Ge", "Ge", "Si", "Si"], "positions_A": [[0.0, 0.0, 1.001], [0.0, 1.358, 3.004], [1.92, 2.716, 3.004], [1.92, 4.074, 1.001], [0.0, 0.0, 5.007], [0.0, 1.358, 7.009], [1.92, 2.716, 7.009], [1.92, 4.074, 5.007], [0.0, 5.432, 1.001], [0.0, 6.79, 3.004], [1.92, 8.148, 3.004], [1.92, 9.506, 1.001], [0.0, 5.432, 5.007], [0.0, 6.79, 7.009], [1.92, 8.148, 7.009], [1.92, 9.506, 5.007], [3.841, 0.0, 1.001], [3.841, 1.358, 3.004], [5.762, 2.716, 3.004], [5.762, 4.074, 1.001], [3.841, 0.0, 5.007], [3.841, 1.358, 7.009], [5.762, 2.716, 7.009], [5.762, 4.074, 5.007], [3.841, 5.432, 1.001], [3.841, 6.79, 3.004], [5.762, 8.148, 3.004], [5.762, 9.506, 1.001], [3.841, 5.432, 5.007], [3.841, 6.79, 7.009], [5.762, 8.148, 7.009], [5.762, 9.506, 5.007]]}, "structure_after_relaxing": {"cell_A": [[7.682, 0.0, 0.0], [0.0, 10.864, 0.0], [0.0, 0.0, 7.979]], "symbols": ["Si", "Si", "Ge", "Ge", "Ge", "Si", "Si", "Si", "Sn", "Si", "Ge", "Sn", "Ge", "Si", "Ge", "Si", "Si", "Ge", "Si", "Si", "Si", "Si", "Si", "Si", "Si", "Ge", "Ge", "Si", "Ge", "Ge", "Si", "Si"], "positions_A": [[-0.123, 0.135, 0.99], [-0.051, 1.367, 2.986], [1.912, 2.692, 3.022], [2.017, 3.978, 0.961], [-0.014, 0.029, 4.993], [-0.024, 1.39, 6.987], [1.934, 2.672, 6.949], [1.908, 4.029, 5.017], [-0.028, 5.485, 0.99], [-0.022, 6.836, 3.116], [1.928, 8.12, 3.125], [1.903, 9.532, 0.997], [-0.033, 5.41, 4.998], [-0.049, 6.859, 6.86], [1.923, 8.114, 6.855], [1.957, 9.548, 4.994], [3.955, 0.096, 0.964], [3.892, 1.315, 3.025], [5.766, 2.738, 3.015], [5.667, 3.953, 0.994], [3.855, 0.007, 5.02], [3.862, 1.347, 6.949], [5.745, 2.718, 6.956], [5.768, 3.997, 4.99], [3.875, 5.401, 0.989], [3.871, 6.718, 2.985], [5.762, 8.229, 3.006], [5.771, 9.531, 0.964], [3.865, 5.361, 4.995], [3.899, 6.747, 6.989], [5.767, 8.22, 6.965], [5.726, 9.522, 5.018]]}}, "superlattice_before_relaxing": {"cell_A": [[7.682, 0.0, 0.0], [0.0, 10.864, 0.0], [0.0, 0.0, 32.287]], "symbols": ["Ge", "Ge", "Ge", "Ge", "Ge", "Ge", "Ge", "Ge", "Ge", "Ge", "Ge", "Ge", "Ge", "Ge", "Ge", "Ge", "Ge", "Ge", "Ge", "Ge", "Ge", "Ge", "Ge", "Ge", "Ge", "Ge", "Ge", "Ge", "Ge", "Ge", "Ge", "Ge", "Ge", "Ge", "Ge", "Ge", "Ge", "Ge", "Ge", "Ge", "Ge", "Ge", "Ge", "Ge", "Ge", "Ge", "Ge", "Ge", "Ge", "Ge", "Ge", "Ge", "Ge", "Ge", "Ge", "Ge", "Ge", "Ge", "Ge", "Ge", "Ge", "Ge", "Ge", "Ge", "Si", "Si", "Ge", "Ge", "Ge", "Si", "Si", "Si", "Sn", "Si", "Ge", "Sn", "Ge", "Si", "Ge", "Si", "Si", "Ge", "Si", "Si", "Si", "Si", "Si", "Si", "Si", "Ge", "Ge", "Si", "Ge", "Ge", "Si", "Si", "Si", "Si", "Ge", "Ge", "Ge", "Si", "Si", "Si", "Sn", "Si", "Ge", "Sn", "Ge", "Si", "Ge", "Si", "Si", "Ge", "Si", "Si", "Si", "Si", "Si", "Si", "Si", "Ge", "Ge", "Si", "Ge", "Ge", "Si", "Si"], "positions_A": [[0.0, 0.025, 1.021], [0.0, 1.333, 3.062], [1.92, 2.741, 3.062], [1.92, 4.049, 1.021], [0.0, 0.025, 5.103], [0.0, 1.333, 7.144], [1.92, 2.741, 7.144], [1.92, 4.049, 5.103], [0.0, 0.025, 9.185], [0.0, 1.333, 11.226], [1.92, 2.741, 11.226], [1.92, 4.049, 9.185], [0.0, 0.025, 13.267], [0.0, 1.333, 15.308], [1.92, 2.741, 15.308], [1.92, 4.049, 13.267], [0.0, 5.457, 1.021], [0.0, 6.765, 3.062], [1.92, 8.173, 3.062], [1.92, 9.481, 1.021], [0.0, 5.457, 5.103], [0.0, 6.765, 7.144], [1.92, 8.173, 7.144], [1.92, 9.481, 5.103], [0.0, 5.457, 9.185], [0.0, 6.765, 11.226], [1.92, 8.173, 11.226], [1.92, 9.481, 9.185], [0.0, 5.457, 13.267], [0.0, 6.765, 15.308], [1.92, 8.173, 15.308], [1.92, 9.481, 13.267], [3.841, 0.025, 1.021], [3.841, 1.333, 3.062], [5.762, 2.741, 3.062], [5.762, 4.049, 1.021], [3.841, 0.025, 5.103], [3.841, 1.333, 7.144], [5.762, 2.741, 7.144], [5.762, 4.049, 5.103], [3.841, 0.025, 9.185], [3.841, 1.333, 11.226], [5.762, 2.741, 11.226], [5.762, 4.049, 9.185], [3.841, 0.025, 13.267], [3.841, 1.333, 15.308], [5.762, 2.741, 15.308], [5.762, 4.049, 13.267], [3.841, 5.457, 1.021], [3.841, 6.765, 3.062], [5.762, 8.173, 3.062], [5.762, 9.481, 1.021], [3.841, 5.457, 5.103], [3.841, 6.765, 7.144], [5.762, 8.173, 7.144], [5.762, 9.481, 5.103], [3.841, 5.457, 9.185], [3.841, 6.765, 11.226], [5.762, 8.173, 11.226], [5.762, 9.481, 9.185], [3.841, 5.457, 13.267], [3.841, 6.765, 15.308], [5.762, 8.173, 15.308], [5.762, 9.481, 13.267], [7.559, 0.135, 17.319], [7.631, 1.367, 19.314], [1.912, 2.692, 19.35], [2.017, 3.978, 17.29], [7.668, 0.029, 21.322], [7.658, 1.39, 23.316], [1.934, 2.672, 23.278], [1.908, 4.029, 21.346], [7.654, 5.485, 17.318], [7.66, 6.836, 19.444], [1.928, 8.12, 19.453], [1.903, 9.532, 17.326], [7.649, 5.41, 21.327], [7.633, 6.859, 23.189], [1.923, 8.114, 23.183], [1.957, 9.548, 21.322], [3.955, 0.096, 17.292], [3.892, 1.315, 19.354], [5.766, 2.738, 19.344], [5.667, 3.953, 17.322], [3.855, 0.007, 21.349], [3.862, 1.347, 23.278], [5.745, 2.718, 23.285], [5.768, 3.997, 21.319], [3.875, 5.401, 17.318], [3.871, 6.718, 19.313], [5.762, 8.229, 19.334], [5.771, 9.531, 17.292], [3.865, 5.361, 21.324], [3.899, 6.747, 23.318], [5.767, 8.22, 23.293], [5.726, 9.522, 21.346], [7.559, 0.135, 25.298], [7.631, 1.367, 27.293], [1.912, 2.692, 27.329], [2.017, 3.978, 25.269], [7.668, 0.029, 29.301], [7.658, 1.39, 31.295], [1.934, 2.672, 31.257], [1.908, 4.029, 29.325], [7.654, 5.485, 25.297], [7.66, 6.836, 27.423], [1.928, 8.12, 27.432], [1.903, 9.532, 25.305], [7.649, 5.41, 29.306], [7.633, 6.859, 31.168], [1.923, 8.114, 31.162], [1.957, 9.548, 29.301], [3.955, 0.096, 25.271], [3.892, 1.315, 27.333], [5.766, 2.738, 27.323], [5.667, 3.953, 25.301], [3.855, 0.007, 29.328], [3.862, 1.347, 31.257], [5.745, 2.718, 31.264], [5.768, 3.997, 29.298], [3.875, 5.401, 25.297], [3.871, 6.718, 27.292], [5.762, 8.229, 27.313], [5.771, 9.531, 25.271], [3.865, 5.361, 29.303], [3.899, 6.747, 31.297], [5.767, 8.22, 31.273], [5.726, 9.522, 29.325]]}, "superlattice_after_relaxing": {"cell_A": [[7.682, 0.0, 0.0], [0.0, 10.864, 0.0], [0.0, 0.0, 32.287]], "symbols": ["Ge", "Ge", "Ge", "Ge", "Ge", "Ge", "Ge", "Ge", "Ge", "Ge", "Ge", "Ge", "Ge", "Ge", "Ge", "Ge", "Ge", "Ge", "Ge", "Ge", "Ge", "Ge", "Ge", "Ge", "Ge", "Ge", "Ge", "Ge", "Ge", "Ge", "Ge", "Ge", "Ge", "Ge", "Ge", "Ge", "Ge", "Ge", "Ge", "Ge", "Ge", "Ge", "Ge", "Ge", "Ge", "Ge", "Ge", "Ge", "Ge", "Ge", "Ge", "Ge", "Ge", "Ge", "Ge", "Ge", "Ge", "Ge", "Ge", "Ge", "Ge", "Ge", "Ge", "Ge", "Si", "Si", "Ge", "Ge", "Ge", "Si", "Si", "Si", "Sn", "Si", "Ge", "Sn", "Ge", "Si", "Ge", "Si", "Si", "Ge", "Si", "Si", "Si", "Si", "Si", "Si", "Si", "Ge", "Ge", "Si", "Ge", "Ge", "Si", "Si", "Si", "Si", "Ge", "Ge", "Ge", "Si", "Si", "Si", "Sn", "Si", "Ge", "Sn", "Ge", "Si", "Ge", "Si", "Si", "Ge", "Si", "Si", "Si", "Si", "Si", "Si", "Si", "Ge", "Ge", "Si", "Ge", "Ge", "Si", "Si"], "positions_A": [[-0.003, 0.054, 0.966], [-0.003, 1.334, 3.029], [1.917, 2.747, 3.015], [1.914, 4.033, 0.95], [-0.0, 0.027, 5.073], [-0.001, 1.333, 7.12], [1.921, 2.743, 7.112], [1.921, 4.05, 5.065], [0.001, 0.029, 9.17], [0.006, 1.326, 11.227], [1.916, 2.754, 11.215], [1.918, 4.049, 9.159], [-0.003, 0.026, 13.286], [-0.032, 1.346, 15.341], [1.938, 2.701, 15.316], [1.924, 4.043, 13.279], [-0.006, 5.465, 0.98], [-0.003, 6.762, 3.026], [1.92, 8.176, 3.038], [1.918, 9.502, 1.017], [-0.002, 5.46, 5.066], [-0.002, 6.77, 7.101], [1.922, 8.174, 7.108], [1.922, 9.481, 5.074], [-0.001, 5.459, 9.134], [0.003, 6.76, 11.17], [1.918, 8.18, 11.171], [1.921, 9.484, 9.139], [-0.011, 5.444, 13.197], [-0.031, 6.821, 15.165], [1.95, 8.117, 15.173], [1.935, 9.492, 13.201], [3.843, 0.051, 0.96], [3.843, 1.338, 3.017], [5.764, 2.748, 3.021], [5.765, 4.023, 0.954], [3.84, 0.031, 5.062], [3.842, 1.334, 7.108], [5.761, 2.744, 7.111], [5.761, 4.051, 5.067], [3.84, 0.03, 9.154], [3.836, 1.345, 11.193], [5.766, 2.732, 11.201], [5.764, 4.046, 9.159], [3.846, 0.043, 13.234], [3.873, 1.303, 15.309], [5.742, 2.778, 15.318], [5.756, 4.038, 13.242], [3.844, 5.443, 0.997], [3.843, 6.762, 3.033], [5.761, 8.182, 3.012], [5.763, 9.483, 0.955], [3.842, 5.462, 5.079], [3.842, 6.764, 7.125], [5.759, 8.18, 7.114], [5.759, 9.482, 5.064], [3.842, 5.456, 9.169], [3.837, 6.766, 11.213], [5.764, 8.17, 11.21], [5.761, 9.483, 9.165], [3.852, 5.455, 13.258], [3.879, 6.718, 15.331], [5.741, 8.238, 15.329], [5.748, 9.489, 13.25], [7.561, 0.108, 17.373], [7.632, 1.366, 19.346], [1.914, 2.686, 19.394], [2.022, 3.996, 17.357], [7.668, 0.03, 21.351], [7.66, 1.39, 23.339], [1.934, 2.671, 23.308], [1.908, 4.026, 21.381], [7.658, 5.485, 17.351], [7.661, 6.84, 19.478], [1.928, 8.122, 19.478], [1.903, 9.509, 17.324], [7.65, 5.406, 21.36], [7.634, 6.852, 23.23], [1.92, 8.116, 23.219], [1.956, 9.55, 21.352], [3.953, 0.068, 17.352], [3.891, 1.309, 19.395], [5.763, 2.734, 19.381], [5.664, 3.981, 17.385], [3.856, 0.005, 21.389], [3.861, 1.347, 23.313], [5.746, 2.715, 23.316], [5.768, 3.993, 21.353], [3.872, 5.415, 17.343], [3.87, 6.722, 19.342], [5.762, 8.223, 19.385], [5.77, 9.529, 17.359], [3.865, 5.356, 21.347], [3.899, 6.748, 23.338], [5.77, 8.215, 23.324], [5.728, 9.523, 21.386], [7.559, 0.131, 25.313], [7.626, 1.371, 27.295], [1.915, 2.68, 27.342], [2.02, 3.978, 25.293], [7.67, 0.027, 29.286], [7.686, 1.377, 31.265], [1.918, 2.705, 31.249], [1.905, 4.034, 29.317], [7.655, 5.485, 25.35], [7.655, 6.839, 27.483], [1.931, 8.112, 27.494], [1.902, 9.526, 25.355], [7.658, 5.416, 29.374], [7.657, 6.797, 31.307], [1.892, 8.17, 31.293], [1.944, 9.545, 29.367], [3.957, 0.09, 25.3], [3.898, 1.303, 27.362], [5.763, 2.744, 27.343], [5.666, 3.955, 25.325], [3.854, -0.004, 29.362], [3.836, 1.374, 31.258], [5.763, 2.685, 31.257], [5.772, 3.999, 29.32], [3.875, 5.401, 25.314], [3.876, 6.715, 27.309], [5.761, 8.232, 27.333], [5.773, 9.528, 25.293], [3.858, 5.361, 29.317], [3.865, 6.793, 31.276], [5.786, 8.159, 31.258], [5.739, 9.512, 29.348]]}, "run_times": ["r²SCAN+rVV10 relaxation of a strained layer in VASP, 2 runs (4 to 32 atoms): 193 to 1,686 s each on 16 vCPUs (AMD EPYC).", "r²SCAN and HSE06 levels of a strained layer in VASP, 2 runs (4 to 32 atoms): 400 to 1,583 s each on 16 vCPUs (AMD EPYC, Intel Xeon).", "r²SCAN levels of a strained layer, without and with spin–orbit coupling, in VASP, 2 runs (4 to 32 atoms): 54 to 547 s each on 16 vCPUs (Intel Xeon).", "r²SCAN relaxation of the superlattice in VASP, 2 runs (128 atoms): 1,904 to 4,894 s each on 60 vCPUs (Intel Xeon)."]}